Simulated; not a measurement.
{"formula": "In3SeS3", "space_group": "I-43m", "property": "electric field gradients and quadrupole couplings", "method": {"name": "r²SCAN", "program": "dft", "known_error": "In our tests on 74 crystals, 83 quadrupole couplings of various elements lay typically 10% from the measured ones, and within 25% four times in five, though small ones can be far off."}, "notes": ["The gradients are for atoms at rest. Vzz is the tensor's principal value of largest size. A coupling is the size of eQVzz/h, for the isotope's tabulated quadrupole moment Q (Stone, IAEA, INDC(NDS)-0833, 2021).", "Spin–orbit coupling is left out, which can move the gradients at and beside In. In our tests it moved some heavy elements' by next to nothing, and Bi's in Bi₂Se₃ by over half."], "caution": "Some of these results are doubtful; see the notes after them.", "values": {"sites": {"In": {"Vzz_1e21_V_per_m2": -10.5, "asymmetry": 0.07, "Vzz_axis": "along ⟨100⟩ (along its bonds to S and Se)", "isotope": "115In", "quadrupole_coupling_size_MHz": 196, "highest_NQR_line_MHz": 32.7}, "Se": {"Vzz_1e21_V_per_m2": -2.83, "asymmetry": 0.0}, "S": {"Vzz_1e21_V_per_m2": -3.36, "asymmetry": 0.04, "isotope": "33S", "quadrupole_coupling_size_MHz": 5.65, "highest_NQR_line_MHz": 2.82}}}, "structure": {"cell": {"a": 10.923}, "sites": [["In", "24g", 0.1248, 0.1248, 0.3692], ["Se", "8c", 0.1239, 0.1239, 0.1239], ["S", "24g", 0.1255, 0.1255, 0.6147]], "relaxed_in": "r²SCAN", "starting_structure": "a calculated one from the Alexandria database"}, "ground_state": {"method": "r²SCAN", "program": "dft", "energy_above_hull_meV_per_atom": 71, "magnetic_order": "none"}, "notes_on_the_results": {"notes": ["Among the atoms of In, Vzz lies along 12 different directions.", "By Löwdin's projections, In's p orbital along the axis of Vzz holds 0.53 electrons, and the two across it 0.46 each on average. These counts move charge from anions to cations, so they compare only between sites with like neighbours, and to about 0.03 electron. In our tests an imbalance of under 0.2 electron followed the gradient poorly.", "At Se and S, a coarser mesh of k-points may change the gradient by up to a quarter, or by 0.04 × 10²¹ V/m² where it is small.", "The remaining notes are on the crystal's structure and ground state.", "The ground state's Fermi level lies about 1.2 eV above a gap of about 0.7 eV, with 4 electrons between them for every 28 atoms."]}, "run_times": {"this_property": ["r²SCAN single point with electric field gradients, 2 runs (28 atoms): 14 s (5×5×5 k-mesh) and 18 s (6×6×6 k-mesh) on 16 vCPUs (AMD EPYC).", "r²SCAN single point (28 atoms, 6×6×6 k-mesh): 30 s on 16 vCPUs (AMD EPYC).", "Together these used 17 vCPU-minutes."]}}